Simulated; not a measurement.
{"formula": "Mn2Zn", "space_group": "Cmcm", "property": "magnetic ground state among collinear orders", "method": {"name": "r²SCAN", "program": "dft", "known_error": "On metals of V to Ni other than oxides and halides in our tests, it told rightly whether a magnet has a net moment or is an antiferromagnet in 82 of 96, made strong magnets' net moments 14% too large on average, and gave moments to 13 of 22 that have no magnetic order. Its competing phases and elements may have used any of our builds. Put on one zero, their energies agreed within 0.13 meV per atom in nine of ten, but about one magnetic run in fifty ended in another state."}, "notes": ["The moments are spins alone, and a site's is that within a sphere whose radius is about 0.4 of its atom's shortest bond.", "A label such as Mn1 counts that element's sites, in the structure's order.", "Plain r²SCAN's moments in the antiferromagnetic metals that we tested were about right where the measured ones are large, but 1 to 2 μB too high where those are about 2 μB or less. Plain r²SCAN also gives moments, small or large, to many metals that have no magnetic order.", "r²SCAN's large moments on Mn made several metals' volumes over 5% too large in our tests."], "caution": "Some of these results are doubtful; see the notes after them.", "values": {"magnetic_order": "antiferromagnetic", "kind_of_order_is_decided_in_this_method": true, "net_moment_μB_per_formula_unit": 0.0, "site_moments_μB": {"Mn1": [3.75, -3.75], "Mn2": [3.71, -3.71], "Zn": [0.08, -0.08]}, "list_of_orders": [{"order": "the ground state's order (spins opposed in all of the Mn1–Mn2 pairs at 2.63 Å, all of the Mn2–Mn2 pairs at 2.66 Å and none of the Mn1–Mn1 pairs at 2.96 Å)", "energy_meV_per_magnetic_atom": -168}, {"order": "spins opposed in all of the Mn1–Mn2 pairs at 2.63 Å, all of the Mn2–Mn2 pairs at 2.66 Å and all of the Mn1–Mn1 pairs at 2.96 Å", "energy_meV_per_magnetic_atom": -137}, {"order": "spins opposed in half of the Mn1–Mn2 pairs at 2.63 Å, half of the Mn2–Mn2 pairs at 2.66 Å and all of the Mn1–Mn1 pairs at 2.96 Å", "energy_meV_per_magnetic_atom": -98}, {"order": "parallel spins", "energy_meV_per_magnetic_atom": 0}]}, "structure": {"cell": {"a": 3.071, "b": 12.904, "c": 4.326}, "sites": [["Mn", "4c", 0, 0.0785, 0.25], ["Mn", "4c", 0, 0.7444, 0.25], ["Zn", "4c", 0, 0.4104, 0.25]], "relaxed_in": "r²SCAN", "starting_structure": "a calculated one from the Alexandria database"}, "ground_state": {"method": "r²SCAN", "program": "dft", "energy_above_hull_meV_per_atom": 18}, "notes_on_the_results": {"notes": ["By their coarse meshes of k-points, the list's energies can be several meV off.", "The crystal's relaxation moved far from the starting structure.", "The crystal lies 18 meV per atom above another structure of this formula, one from our own calculations in space group I4/mmm.", "Spins are opposed in all of the Mn1–Mn2 pairs at 2.63 Å and in all of the Mn2–Mn2 pairs at 2.66 Å. The spins form alternating (100) layers, 1.5 Å apart.", "This is the lowest state found from 33 collinear starts. The list's distances and energies, per Mn, are from rougher runs with fewer k-points, on one structure close to the final one. With the two compared states relaxed and with the full k-points, this state lies 141 meV per Mn below parallel spins. The list leaves out further states, from −74 up.", "A start with parallel spins that is relaxed from this order's structure ends 97 meV per Mn above it. So the larger difference holds a change of structure, and isn't only a coupling of the spins."]}}